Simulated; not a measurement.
{"formula": "Rb3Tl2AgBr6", "space_group": "C2/m", "property": "Bader charges", "method": {"name": "r²SCAN+rVV10, with Bader's analysis of the density", "program": "our DFT code", "known_error": "In our tests on over 100 crystals, our DFT code's and VASP's mean charges of an element differed by 0.01 e in the median, and by about 0.3 e at most, in perchlorates, where our DFT code's match a calculation with all the electrons."}, "notes": ["A Bader charge is not an oxidation state: in a salt it's usually smaller, and in an alloy it also counts how the atoms share the space.", "Our own script averages the atoms' charges, and gives any maximum of the density on a bond between two like atoms of a non-metal or metalloid to those atoms.", "The values leave out spin–orbit coupling.", "The remaining notes are on the crystal's structure and ground state.", "r²SCAN+rVV10 puts Cu's and Ag's filled d levels too high, so such a compound's gap is typically 1 to 2 eV too narrow, and can close.", "With spin–orbit coupling a gap in r²SCAN+rVV10 is usually too narrow, so it needn't be nearer the real one than the gap without."], "structure": {"cell": {"a": 8.141, "b": 14.033, "c": 7.897, "beta": 110.19}, "sites": [["Rb", "2a", 0, 0, 0], ["Rb", "4g", 0, 0.3239, 0], ["Tl", "4h", 0, 0.163, 0.5], ["Ag", "2d", 0, 0.5, 0.5], ["Br", "4i", 0.2729, 0, 0.7326], ["Br", "8j", 0.2252, 0.3473, 0.7217]], "relaxed_in": "r²SCAN+rVV10", "starting_structure": "a calculated one from the Alexandria database"}, "values": {"mean_charges_e": {"Rb": 0.83, "Tl": 0.66, "Ag": 0.55, "Br": -0.73}, "mean_basin_volumes_Å3": {"Rb": 29.0, "Tl": 33.0, "Ag": 22.2, "Br": 41.0}}, "ground_state": {"method": "r²SCAN+rVV10", "program": "our DFT code", "energy_above_hull_meV_per_atom": 54, "magnetic_order": "none"}, "run_times": {"this_property": ["Our DFT code, r²SCAN+rVV10 single point with Bader charges (12 atoms, 96 k-points): 9 s on 16 vCPUs (Intel Xeon)."]}}